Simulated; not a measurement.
{"material": "amorphous Mo₅₈N₂₄Si₁₂B₆", "nominal_atomic_percent": {"B": 6.0, "Mo": 58.0, "N": 24.0, "Si": 12.0}, "how_its_cells_were_made": "The learned potential PET-MAD-S 1.6 cooled 6 melts of about 100 atoms (starting temperature 3400 to 3700 K) at 94 to 100 K/ps, with its pressure corrected to DFT's, to 45% of their starting temperature, and then to 300 K in a few ps. VASP, in r²SCAN at one k-point, without spin, then relaxed each glass's atoms and volume at 0 K. Springs keep nitrogen atoms from pairing while a cell is hot, so a real melt might lose that nitrogen as gas. So fast a quench leaves more disorder than a real glass has, and the composition may really crystallise or unmix. A quench can leave far fewer Si–N bonds than a sputtered film has.", "cell": "Number 2 of 6. One cell's values scatter about the glass's.", "atoms_in_the_cell": {"B": 6, "Mo": 58, "N": 24, "Si": 12}, "structure": {"method": "A learned potential's quench, relaxed in r²SCAN by VASP.", "cubic_cell_side_angstrom": 10.903, "positions_angstrom": {"B": [[5.2, 7.91, 0.99], [8.03, 7.81, 5.55], [0.53, 6.66, 7.67], [3.95, 0.12, 7.12], [3.91, 10.56, 10.17], [6.24, 8.25, 5.47]], "Mo": [[5.15, 4.1, 4.09], [5.07, 8.52, 3.26], [3.42, 6.39, 0.62], [2.37, 0.45, 3.26], [5.66, 10.74, 5.42], [2.8, 6.15, 7.92], [4.02, 3.61, 1.43], [1.84, 8.15, 6.33], [4.68, 1.49, 3.25], [2.23, 10.14, 8.66], [0.86, 1.89, 8.72], [7.56, 9.19, 3.92], [10.2, 0.99, 10.75], [2.38, 3.96, 9.87], [3.28, 9.21, 0.99], [2.03, 8.46, 3.64], [4.26, 8.27, 9.6], [0.05, 4.29, 7.8], [8.95, 5.63, 6.1], [3.55, 1.65, 8.96], [6.19, 9.89, 0.35], [4.84, 4.3, 8.46], [10.25, 10.89, 7.81], [2.05, 0.66, 0.42], [9.69, 7.36, 4.05], [1.98, 0.68, 6.42], [8.51, 10.3, 9.57], [7.92, 4.88, 8.67], [0.74, 5.59, 5.59], [4.66, 2.09, 6.5], [8.75, 7.55, 9.46], [8.88, 2.67, 9.2], [5.6, 10.88, 8.55], [0.39, 7.07, 1.71], [0.05, 9.9, 4.73], [6.44, 6.76, 7.3], [10.88, 9.09, 10.34], [4.5, 8.86, 6.88], [8.95, 3.03, 1.45], [0.53, 6.11, 9.84], [7.62, 9.61, 6.8], [6.93, 6.27, 4.35], [7.79, 1.3, 6.95], [8.93, 5.31, 0.19], [4.24, 6.86, 5.18], [9.92, 8.19, 6.82], [10.39, 2.06, 5.56], [9.71, 9.58, 1.83], [6.12, 6.49, 10.3], [7.36, 7.59, 1.76], [10.86, 4.76, 2.99], [7.34, 0.65, 2.65], [2.78, 5.69, 3.17], [8.44, 3.5, 4.19], [10.67, 1.0, 2.76], [6.67, 4.06, 6.47], [6.46, 3.65, 10.72], [5.0, 1.27, 0.42]], "N": [[3.41, 9.68, 2.98], [4.84, 6.3, 8.65], [1.54, 4.27, 4.18], [10.12, 2.86, 3.21], [10.09, 7.12, 0.08], [5.53, 5.47, 5.7], [9.72, 1.95, 7.48], [2.71, 2.6, 5.95], [0.06, 8.63, 3.08], [2.89, 8.31, 8.12], [10.75, 7.65, 8.65], [8.5, 6.64, 7.73], [4.3, 3.18, 10.25], [2.32, 7.5, 1.83], [5.77, 10.43, 3.44], [5.19, 5.22, 0.72], [10.12, 4.08, 5.83], [7.72, 9.6, 1.76], [0.91, 0.96, 4.58], [3.36, 1.59, 1.63], [0.6, 9.7, 6.82], [2.27, 6.85, 4.83], [2.51, 6.06, 9.85], [0.34, 10.66, 1.02]], "Si": [[8.7, 0.38, 4.8], [6.6, 2.1, 4.84], [2.5, 3.68, 7.3], [8.5, 5.52, 2.63], [1.58, 4.5, 1.24], [7.57, 1.31, 0.11], [10.81, 3.66, 10.46], [6.39, 2.35, 8.62], [2.87, 3.12, 4.29], [6.56, 3.01, 2.31], [6.62, 8.72, 8.98], [5.36, 5.95, 2.37]]}}, "density": {"method": "The volume that VASP's r²SCAN gave after the learned potential's quench.", "known_error": "Against 31 measured amorphous metals it was 3% high on average, and its root-mean-square error in a change was 9%.", "g_per_cm3": 8.08}, "resistivity": {"method": "Calculated by the Kubo–Greenwood formula, in r²SCAN without spin, by our plane-wave PAW DFT code, at 500 eV on a shifted 3×3×3 mesh. The formula's delta function is broadened to a half-width of 0.1 eV at 1/e of its height. The conductivity is averaged over the axes. The structure is VASP's relaxed one, with no thermal motion, so the temperature enters only by the Fermi function. Spin–orbit coupling, localisation beyond the cell, and a real sample's impurities, voids and surfaces are left out.", "known_error": "It narrowly missed our bar on 93 measured amorphous metals with under 40% of Mn, Fe and Co. It was about 10% low on average, and the root-mean-square error of the logarithm was 26% (32% among films), against 53% for one constant. By a split made afterwards, the 71 that are based on transition metals give 21% against 28%, with 83% of clearly different pairs in the right order, where our bar is 85%. All ten that measure over 300 µΩ cm came out at 0.4 to 0.7 of that. Only one of the 93 held nitrogen, and none was a boride or phosphide of an early transition metal.", "at_300_k_microohm_cm": 189.0, "at_other_broadenings_microohm_cm": {"0.05 eV": 213.0, "0.2 eV": 183.0, "0.4 eV": 167.0}, "notes_on_the_results": {"cautions": ["Among the checked alloys that were calculated at 100 to 200 µΩ cm, one constant did as well as this method (22%), so a small difference from another such alloy may not be real."]}}, "density_of_states": {"method": "Our sums over the same levels, in r²SCAN without spin, by our plane-wave PAW DFT code, each broadened by exp(−x²/s²) with s = 0.15 eV, and counting both spins.", "known_error": "It wasn't checked against measurements. A measured Sommerfeld coefficient is larger than the bare one, by the electrons' coupling to vibrations and spins.", "at_the_fermi_level_per_ev_and_atom": 0.51}, "run_times": ["r²SCAN ground state and Kubo–Greenwood sums in our DFT code (100 atoms): 164 s on 16 vCPUs (AMD EPYC)."]}